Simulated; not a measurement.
{"material": "amorphous SiO₂/largely crystalline HfO₂ with an oxide layer of 75% Sc and 25% V", "family": "dipole layers between amorphous silica and largely crystalline hafnia", "design": {"dopant": "V", "codopant": "Sc", "share": 75}, "added_cations_1e14_per_cm2": {"Sc": 5.44, "V": 1.81}, "method": "Learned potentials made this structure. NEP89 quenched the two films, and PET-MAD relaxed them, and then, with every mass set to 25 u, melted the middle of the stack at 5000 K, held it at 3200 K for 4.5 ps, cooled it to 1400 K in 9 ps and then to 100 K, and relaxed it. r²SCAN at 500 eV (PAW, Γ point, dipole correction) then relaxed it for up to 12 steps, towards 0.12 eV/Å. Atoms tagged 0 stayed where the potentials put them, and those tagged 2 moved as one body. The undoped stacks' and crystalline oxides' values were calculated beforehand in the DFT code, with the same PAW files. A threshold shift is the vacuum step of a blank, which is the same stack with a layer of HfO₂, less this stack's.", "check_against_measurements": "This method missed its check: for six elements, differences between mean shifts were 0.32 V off, where 0.25 was allowed and predicting no change gives 0.44. That supports a large change's direction, and not its size. The other quantities are unchecked. Measured with Sc alone, in other stacks: −0.05 V for a whole film of its oxide, with fixed charge taken out (Adachi et al., ECS Transactions 11(4), 157, 2007). No measured shift was compared for V.", "limits": "There is no silicon channel, gate metal or fixed charge, and the layer was put at the interface by hand. The potentials have no explicit long-range electrostatics. PET-MAD's energies favour large dipoles more than r²SCAN's do, so it probably exaggerates differences between layers. The slab's free faces can set its gap. The melt's height is fixed by an assumed volume for each oxide, which the added thickness mostly repeats.", "note": "This is one small glass. Its step scatters from glass to glass by 0.6 to 1.2 V, depending on the layer, so only the mean of many is a prediction. A state's shares are as the DFT code divides it among the atoms, and another division would give other shares.", "zero_of_the_shifts": "The blank only adds HfO₂ to HfO₂, which should shift nothing, yet its vacuum step lies 0.26 ± 0.05 V from that of the stack with no layer, for an unknown cause. So the zero of these shifts is unsure by about that much, and those from the blank were mostly more negative than the measured ones. This layer's mean shift is negative from the blank and positive from the stack with no layer, so the calculation doesn't show which way it moves a threshold.", "threshold_shift_of_all_cells_V": {"mean": -0.195, "standard_error": 0.083, "cells": 126, "mean_from_the_stack_with_no_layer": 0.074}, "r2SCAN": {"vacuum_step_hafnia_less_silica_eV": -1.974, "slab_gap_eV": 2.628, "highest_filled_state_shares": {"O": 0.94, "Si": 0.03, "Hf": 0.0, "Sc": 0.03, "V": 0.0}, "lowest_empty_state_shares": {"O": 0.25, "Si": 0.0, "Hf": 0.01, "Sc": 0.07, "V": 0.67}, "threshold_shift_V": 0.43, "largest_force_left_eV_per_angstrom": 0.041, "dopants": {"Sc": {"effective_coordination_number": 4.88, "oxygen_bond_angstrom": 2.083, "share_of_its_oxygens_on_Si": 0.27, "share_of_its_oxygens_on_Hf": 0.55}, "V": {"effective_coordination_number": 3.95, "oxygen_bond_angstrom": 1.717, "share_of_its_oxygens_on_Si": 0.12, "share_of_its_oxygens_on_Hf": 0.38}}, "Si_O_Si_bridges": 44, "oxygens_on_one_Si": 8, "O_O_bonds": 0}, "structure_from_the_learned_potentials": {"cell_angstrom": [10.5, 10.5, 29.0], "elements": "O Si Si Si O O O Si O O O O O O O Si O O Si Si O O Si O O Si O O Si O Si O Si O Si O O O Si O O O O O Si Si O O O Si O O O O Si O O Si O O O O O Si O Si O Si Si Si O O O O O Hf O Hf O O Hf Hf Hf Hf Hf O O O Hf O O O O Hf O Hf O O O O O O O O O O O O O Hf O Hf Hf O Hf Hf O O O O Hf Hf O O O Hf O O Hf O Hf Hf Hf O O O Hf O O O O Hf O O Sc O Sc Sc O O O Sc O V Sc O O O V O O O O Sc O O", "tags": "1110101001101010110001001000111010000111111011110110101010000101001110101111211111112121212222212212122212221221222111112111222111222211221221211111111111111111111111", "positions_angstrom": [[8.475, 6.649, 12.956], [5.735, 9.416, 10.097], [9.261, 7.953, 12.471], [6.634, 8.382, 7.44], [8.224, 1.348, 11.835], [3.826, 2.789, 8.755], [6.115, 8.56, 11.421], [9.465, 2.589, 8.207], [0.504, 2.255, 7.744], [10.288, 3.05, 18.134], [1.841, 7.514, 9.867], [0.215, 10.23, 7.701], [4.182, 9.006, 9.738], [9.564, 5.928, 6.02], [5.974, 0.496, 10.387], [0.152, 10.073, 6.066], [2.015, 3.618, 10.698], [6.498, 3.194, 10.964], [8.408, 1.641, 5.771], [4.251, 2.934, 7.215], [5.741, 6.997, 7.441], [6.204, 1.085, 12.925], [5.97, 5.375, 7.362], [7.142, 5.053, 6.299], [6.308, 5.957, 11.208], [5.689, 0.572, 6.033], [8.088, 7.968, 6.896], [10.138, 7.206, 8.33], [1.612, 0.378, 11.456], [0.058, 7.966, 13.522], [5.952, 4.641, 10.357], [8.391, 1.663, 7.405], [3.526, 3.249, 10.282], [6.766, 9.087, 8.882], [2.854, 0.858, 6.078], [1.548, 0.157, 5.406], [4.211, 0.313, 5.363], [1.594, 0.924, 9.893], [0.26, 7.053, 9.852], [0.441, 4.776, 15.485], [4.336, 4.634, 10.424], [8.263, 0.769, 14.44], [2.186, 1.302, 12.606], [4.683, 4.481, 6.916], [0.016, 3.982, 14.126], [3.052, 8.261, 10.688], [6.179, 4.241, 14.302], [9.33, 1.915, 9.635], [3.076, 2.492, 6.153], [9.628, 1.687, 11.178], [0.231, 5.492, 10.369], [6.43, 4.784, 8.798], [9.862, 7.888, 10.948], [9.149, 4.119, 7.811], [5.522, 7.155, 12.041], [2.651, 0.53, 7.689], [8.325, 9.311, 12.714], [9.586, 7.378, 6.797], [9.504, 0.503, 5.372], [8.792, 3.213, 5.372], [6.974, 1.133, 5.182], [4.214, 2.158, 11.286], [6.045, 9.573, 6.527], [5.791, 1.751, 11.399], [5.433, 1.809, 7.069], [8.686, 4.574, 6.317], [5.841, 6.963, 13.599], [7.762, 0.303, 12.974], [0.717, 4.31, 11.36], [1.196, 0.878, 8.322], [10.113, 3.15, 11.621], [10.424, 8.464, 5.9], [8.353, 7.94, 20.052], [4.858, 2.763, 20.197], [10.139, 8.136, 18.211], [8.474, 6.892, 18.139], [10.144, 1.3, 22.003], [3.134, 4.133, 19.668], [1.453, 1.259, 16.385], [8.47, 2.73, 20.166], [9.428, 4.249, 16.617], [10.174, 4.229, 19.759], [10.094, 9.466, 19.697], [6.598, 9.268, 19.618], [6.644, 5.079, 23.391], [1.47, 7.976, 20.088], [4.895, 9.031, 23.756], [2.979, 5.59, 18.178], [4.895, 7.663, 22.285], [1.347, 7.476, 16.197], [3.14, 3.828, 21.806], [6.644, 6.546, 21.997], [10.147, 3.828, 21.809], [10.143, 5.077, 23.394], [3.142, 1.299, 22.0], [1.467, 1.548, 18.431], [4.891, 3.781, 23.756], [1.396, 9.027, 23.757], [8.259, 5.26, 19.474], [10.143, 6.547, 22.001], [1.37, 2.776, 20.152], [1.396, 3.78, 23.768], [1.393, 0.97, 23.818], [8.394, 0.974, 23.817], [4.824, 7.922, 20.04], [8.39, 6.225, 23.815], [6.651, 3.826, 21.808], [4.895, 0.972, 23.81], [3.165, 8.14, 17.977], [4.894, 2.412, 22.285], [6.651, 9.076, 21.802], [8.234, 1.445, 18.515], [1.393, 7.662, 22.283], [1.393, 6.224, 23.815], [8.394, 7.664, 22.283], [1.392, 6.812, 18.403], [3.15, 2.767, 18.236], [8.837, 4.043, 14.403], [0.807, 4.767, 12.926], [10.224, 5.612, 18.002], [10.144, 10.324, 23.389], [3.194, 9.384, 19.68], [1.369, 0.017, 19.824], [6.636, 2.766, 18.338], [3.146, 6.548, 22.001], [6.646, 10.327, 23.387], [10.146, 9.076, 21.801], [3.14, 0.22, 18.059], [6.643, 4.04, 19.789], [10.01, 0.457, 18.022], [1.393, 2.415, 22.292], [8.396, 2.416, 22.29], [3.143, 10.324, 23.387], [8.399, 3.782, 23.767], [3.442, 3.547, 14.832], [8.985, 7.537, 15.837], [3.143, 5.076, 23.392], [6.648, 1.298, 21.998], [4.91, 10.473, 19.917], [4.896, 6.224, 23.818], [8.397, 9.03, 23.759], [4.714, 6.704, 18.172], [3.143, 9.076, 21.8], [8.533, 2.32, 16.469], [7.38, 6.03, 14.432], [5.014, 5.422, 16.537], [2.324, 9.738, 16.367], [4.923, 1.482, 18.491], [1.339, 5.321, 19.955], [2.281, 9.413, 11.527], [5.572, 2.533, 16.061], [7.257, 2.519, 14.844], [5.06, 5.257, 19.531], [0.004, 8.016, 15.275], [2.481, 1.698, 14.483], [8.346, 10.477, 19.969], [0.358, 2.399, 14.367], [6.674, 0.199, 18.098], [4.909, 4.013, 15.5], [6.576, 7.728, 18.079], [0.259, 9.694, 15.504], [3.277, 10.456, 14.985], [7.871, 5.464, 16.663], [10.033, 1.042, 15.738], [3.908, 7.256, 11.653], [10.481, 0.401, 11.655]]}, "structure_after_r2SCAN": {"cell_angstrom": [10.5, 10.5, 29.0], "elements": "O Si Si Si O O O Si O O O O O O O Si O O Si Si O O Si O O Si O O Si O Si O Si O Si O O O Si O O O O O Si Si O O O Si O O O O Si O O Si O O O O O Si O Si O Si Si Si O O O O O Hf O Hf O O Hf Hf Hf Hf Hf O O O Hf O O O O Hf O Hf O O O O O O O O O O O O O Hf O Hf Hf O Hf Hf O O O O Hf Hf O O O Hf O O Hf O Hf Hf Hf O O O Hf O O O O Hf O O Sc O Sc Sc O O O Sc O V Sc O O O V O O O O Sc O O", "tags": "1110101001101010110001001000111010000111111011110110101010000101001110101111211111112121212222212212122212221221222111112111222111222211221221211111111111111111111111", "positions_angstrom": [[8.41, 7.036, 12.836], [5.749, 9.582, 10.049], [9.211, 8.314, 12.341], [6.634, 8.382, 7.44], [8.312, 1.801, 12.106], [3.826, 2.789, 8.755], [6.078, 8.727, 11.381], [9.465, 2.589, 8.207], [0.504, 2.255, 7.744], [10.118, 3.683, 17.986], [1.801, 7.896, 9.787], [0.215, 10.23, 7.701], [4.166, 9.288, 9.72], [9.564, 5.928, 6.02], [6.062, 0.661, 10.317], [0.152, 10.073, 6.066], [2.006, 3.766, 10.595], [6.467, 3.34, 10.995], [8.408, 1.641, 5.771], [4.251, 2.934, 7.215], [5.741, 6.997, 7.441], [6.148, 1.242, 12.846], [5.97, 5.375, 7.362], [7.142, 5.053, 6.299], [6.239, 6.103, 11.181], [5.689, 0.572, 6.033], [8.088, 7.968, 6.896], [10.138, 7.206, 8.33], [1.577, 0.587, 11.468], [0.02, 8.372, 13.373], [5.928, 4.76, 10.347], [8.391, 1.663, 7.405], [3.511, 3.355, 10.229], [6.766, 9.087, 8.882], [2.854, 0.858, 6.078], [1.548, 0.157, 5.406], [4.211, 0.313, 5.363], [1.582, 0.997, 9.877], [0.272, 7.309, 9.816], [0.38, 5.135, 15.333], [4.314, 4.742, 10.361], [8.072, 1.012, 14.549], [2.112, 1.637, 12.523], [4.683, 4.481, 6.916], [-0.099, 4.358, 13.977], [3.024, 8.548, 10.65], [6.073, 4.546, 14.218], [9.237, 1.951, 9.654], [3.076, 2.492, 6.153], [9.613, 1.935, 11.203], [0.346, 5.783, 10.351], [6.43, 4.784, 8.798], [9.821, 8.185, 10.83], [9.149, 4.119, 7.811], [5.434, 7.337, 11.95], [2.651, 0.53, 7.689], [8.284, 9.669, 12.601], [9.586, 7.378, 6.797], [9.504, 0.503, 5.372], [8.792, 3.213, 5.372], [6.974, 1.133, 5.182], [4.184, 2.269, 11.248], [6.045, 9.573, 6.527], [5.755, 1.888, 11.336], [5.433, 1.809, 7.069], [8.686, 4.574, 6.317], [5.681, 7.192, 13.522], [7.718, 0.612, 13.017], [0.761, 4.541, 11.257], [1.196, 0.878, 8.322], [10.1, 3.445, 11.419], [10.424, 8.464, 5.9], [8.268, 8.701, 19.812], [4.761, 3.535, 19.973], [10.088, 8.824, 18.028], [8.4, 7.617, 17.85], [10.046, 2.097, 21.793], [3.047, 4.876, 19.458], [1.354, 1.879, 16.233], [8.368, 3.507, 19.986], [9.309, 4.842, 16.425], [10.064, 4.965, 19.544], [10.002, 10.189, 19.481], [6.518, 10.005, 19.4], [6.546, 5.876, 23.181], [1.39, 8.736, 19.889], [4.798, 9.828, 23.546], [2.905, 6.327, 17.993], [4.798, 8.46, 22.075], [1.289, 7.966, 16.031], [3.042, 4.625, 21.595], [6.546, 7.343, 21.787], [10.05, 4.625, 21.598], [10.046, 5.874, 23.184], [3.044, 2.096, 21.79], [1.4, 2.276, 18.231], [4.793, 4.578, 23.546], [1.299, 9.824, 23.547], [8.151, 6.002, 19.202], [10.045, 7.344, 21.791], [1.281, 3.542, 19.939], [1.298, 4.578, 23.558], [1.295, 1.767, 23.608], [8.296, 1.771, 23.607], [4.738, 8.675, 19.819], [8.292, 7.022, 23.605], [6.553, 4.623, 21.598], [4.797, 1.769, 23.6], [3.085, 8.874, 17.762], [4.797, 3.21, 22.074], [6.554, 9.873, 21.592], [8.161, 2.175, 18.362], [1.295, 8.459, 22.073], [1.295, 7.021, 23.605], [8.297, 8.461, 22.073], [1.291, 7.512, 18.22], [3.044, 3.52, 18.017], [8.741, 4.522, 14.233], [0.833, 5.016, 12.814], [10.135, 6.273, 17.759], [10.046, 11.121, 23.178], [3.123, 10.128, 19.48], [1.275, 0.767, 19.61], [6.586, 3.51, 18.14], [3.048, 7.345, 21.791], [6.548, 11.124, 23.177], [10.048, 9.874, 21.591], [3.09, 0.97, 17.893], [6.55, 4.792, 19.578], [9.881, 1.092, 17.808], [1.295, 3.212, 22.082], [8.298, 3.214, 22.08], [3.045, 11.121, 23.177], [8.301, 4.579, 23.557], [3.322, 4.125, 14.682], [8.994, 8.294, 15.748], [3.045, 5.873, 23.182], [6.55, 2.095, 21.788], [4.843, 11.224, 19.718], [4.798, 7.021, 23.608], [8.3, 9.828, 23.548], [4.636, 7.419, 17.945], [3.045, 9.873, 21.59], [8.423, 2.901, 16.294], [7.287, 6.313, 14.238], [4.938, 5.945, 16.384], [2.344, 10.399, 16.227], [4.852, 2.214, 18.256], [1.228, 6.066, 19.748], [2.31, 9.652, 11.61], [5.352, 2.981, 16.022], [7.057, 2.831, 14.812], [4.981, 6.024, 19.328], [0.011, 8.595, 15.104], [2.354, 2.269, 14.336], [8.261, 11.232, 19.809], [0.171, 2.768, 14.181], [6.609, 0.921, 17.902], [4.775, 4.509, 15.408], [6.491, 8.428, 17.844], [0.389, 10.276, 15.236], [3.331, 11.171, 14.913], [7.818, 6.157, 16.354], [9.92, 1.491, 15.641], [3.84, 7.438, 11.527], [10.452, 0.63, 11.67]]}, "run_times": ["melt and quench of 2 cells with the learned potential PET-MAD, 64 runs (166 atoms): 2,687 to 6,491 s each on 4 vCPUs (AMD EPYC, Intel Xeon).", "r²SCAN relaxation, 128 runs (166 atoms): 112 to 1,077 s each on 16 vCPUs (AMD EPYC, Intel Xeon).", "HSE06 single point, 4 runs (166 atoms): 555 to 1,062 s each on 16 vCPUs (AMD EPYC, Intel Xeon)."]}